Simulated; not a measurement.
{"formula": "C", "space_group": "Fd-3m", "property": "the electronic and static permittivities, Born charges and optical vibrations at Γ", "method": {"name": "the dielectric response, starting from the crystal as relaxed in r²SCAN+rVV10", "program": "our DFT code", "run_in": "r²SCAN+rVV10", "as_run": ["Our DFT code calculated the response to a field by perturbation theory in r²SCAN, and the vibrations at Γ from displacements in r²SCAN+rVV10, for the relaxed crystal."], "by_quantity": ["birefringence: r²SCAN, of the electrons alone, at long wavelengths; in size", "electronic permittivity: r²SCAN", "refractive index: r²SCAN, of the electrons alone, at long wavelengths"], "in_general": "Perturbation theory gives the electronic permittivity and, except in most magnets, the Born charges. Where it can't take the ground state's functional, another stands in. Harmonic vibrations give the ions' part. Against measurements, r²SCAN's electronic permittivity was typically 5% off (HSE06's 2%), at worst 31% high or 66% low, and the top frequency 3%. Across 120 crystals, r²SCAN's static permittivity was typically 4% off below 20, and 21% above. Our DFT code gives the electrons' response and force constants. A repeat uses VASP. Our own scripts take slopes where runs give only forces or Berry phases, impose symmetry and sum rules, find the modes, and apply Gonze and Lee's formulas."}, "notes": ["Our DFT code calculated the response to a field by perturbation theory in r²SCAN, and the vibrations at Γ from displacements in r²SCAN+rVV10, for the relaxed crystal.", "The Born charges are zero by symmetry."], "values": {"electronic_permittivity": "5.78 (in r²SCAN)", "static_permittivity": 5.8, "refractive_index": "2.403 (in r²SCAN)", "birefringence": "0 (in r²SCAN)", "lowest_optical_vibration_at_Γ_in_cm⁻¹": 1326, "highest_vibration_at_Γ_without_the_longitudinal_shift_in_cm⁻¹": 1326, "highest_vibration_at_Γ_with_the_longitudinal_shift_in_cm⁻¹": 1326}, "structure": {"origin_choice": 2, "cell": {"a": 3.558}, "sites": [["C", "8a", 0.125, 0.125, 0.125]], "relaxed_in": "r²SCAN+rVV10", "starting_structure": "a measured one from the Crystallography Open Database"}, "notes_on_the_results": {"notes": ["Electronic permittivity ε∞, with the ions held: 5.78. Well below the gap and above the vibrations, the mean gives a refractive index of 2.403.", "No vibration is polar, so the static permittivity is the same.", "Optical vibrations at Γ in cm⁻¹: 1326 (×3)."]}, "run_times": {"this_calculation": ["Our DFT code, r²SCAN+rVV10 finite-difference Γ-point phonons with their ground state (2 atoms, 9×9×9 k-mesh): 3 s on 4 vCPUs (Intel Xeon).", "Our DFT code, r²SCAN DFPT permittivity and Born charges with their ground state (2 atoms, 9×9×9 k-mesh, 10×10×10 k-mesh for the field's response in a reduced basis): 4 s on 4 vCPUs (Intel Xeon).", "Together these used 28 vCPU-seconds."]}}